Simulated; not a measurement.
{"formula": "Nd5Mn2O12", "space_group": "C2/m", "property": "magnetic ground state among collinear orders", "method": {"name": "r²SCAN+U (U = 1.7 eV on Mn)", "program": "our DFT code", "known_error": "On oxides and halides with a U in our tests, it told rightly whether a magnet has a net moment or is an antiferromagnet in 158 of 184, missed measured ordered moments by 0.3 μB on average, and gave an order to 10 of 11 that really have none. Its competing phases and elements may have used any of our builds. Put on one zero, their energies agreed within 0.13 meV per atom in nine of ten, but about one magnetic run in fifty ended in another state."}, "notes": ["The moments are spins alone, and a site's is that within a sphere whose radius is about 0.4 of its atom's shortest bond.", "A label such as O1 counts that element's sites, in the structure's order.", "The polarisation is averaged over about 0.1 eV.", "Nd is calculated as trivalent, with its 4f electrons held in the core, so their moment and levels are left out. Its PAW file is pslibrary's, regenerated with an added f projector that was set by agreement with VASP."], "caution": "Some of these results are doubtful; see the notes after them.", "values": {"magnetic_order_without_4f_moments": "ferromagnetic", "kind_of_order_is_decided_in_this_method": true, "net_moment_without_4f_moments_μB_per_formula_unit": 5.0, "magnetisation_without_4f_moments_T": 0.22, "site_moments_without_4f_moments_μB": {"Mn": 2.6, "O1": -0.13, "O2": -0.04, "O3": -0.04, "O4": -0.12}, "spin_polarisation_at_fermi_level_percent_without_4f_moments": 98, "whole_band_gap_of_the_insulating_spin_eV": 3.06, "list_of_orders": [{"order": "parallel spins", "energy_meV_per_magnetic_atom": 0}, {"order": "spins opposed in none of the Mn–Mn pairs at 2.86 Å, none at 6.34 Å and all at 7.53 Å", "energy_meV_per_magnetic_atom": 8.4}, {"order": "spins opposed in none of the Mn–Mn pairs at 2.86 Å, all at 6.34 Å and none at 7.53 Å", "energy_meV_per_magnetic_atom": 8.6}, {"order": "spins opposed in none of the Mn–Mn pairs at 2.86 Å, half at 6.34 Å and all at 7.53 Å", "energy_meV_per_magnetic_atom": 9.9}, {"order": "spins opposed in all of the Mn–Mn pairs at 2.86 Å, half at 6.34 Å and none at 7.53 Å", "energy_meV_per_magnetic_atom": 23}]}, "structure": {"cell": {"a": 12.688, "b": 5.864, "c": 7.53, "beta": 107.09}, "sites": [["Nd", "2a", 0, 0, 0], ["Nd", "4i", 0.3069, 0, 0.6632], ["Nd", "4i", 0.3086, 0, 0.1451], ["Mn", "4h", 0, 0.2443, 0.5], ["O", "4i", 0.0008, 0, 0.6685], ["O", "4i", 0.4994, 0, 0.6678], ["O", "8j", 0.1541, 0.2494, 0.0783], ["O", "8j", 0.1548, 0.2566, 0.5759]], "relaxed_in": "r²SCAN+U (U = 1.7 eV on Mn)", "starting_structure": "a guess, made by putting other elements into another crystal's structure, and relaxing or resizing it with learned potentials"}, "ground_state": {"method": "r²SCAN+U", "program": "our DFT code", "energy_above_hull_meV_per_atom": 0}, "notes_on_the_results": {"notes": ["By their coarse meshes of k-points, the list's energies can be several meV off.", "This is the lowest state found from 19 collinear starts. The list's distances and energies, per Mn, are from rougher runs with fewer k-points, on the structure relaxed from parallel spins. With the full k-points, and relaxed only where that promised a gain, the best other state lies 8.3 meV per Mn higher. The list leaves out further states, from +10.9 up.", "The electrons with a U may settle in several states, and this is the lowest that a search found in this cell.", "It is a half-metal, with its gap in the minority spin.", "The crystal comes out as a metal with its U, which suits insulators: a U favours moments, and an order of charges or orbitals that would open a gap can be missed."]}}